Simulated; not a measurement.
{"formula": "Ag4CdCl8", "space_group": "R-3", "property": "relaxed structure and formation energy", "method": {"name": "r²SCAN+rVV10", "program": "dft"}, "notes": ["The hull is built from a list of measured and predicted phases of these elements, in the same method. Most of those were relaxed by a learned potential and then loosely by DFT, which in a few left the potential's cell as it was.", "In our tests the cohesive energies of 22 transition metals missed by 0.4 eV per atom on average, and a compound carries its elements' errors in proportion.", "The states at the Fermi level are averaged over about 0.1 eV.", "A label such as Ag1 counts that element's sites, in the structure's order.", "The formation energy is relative to fcc Ag, hcp Cd and Cl₂ molecules.", "Our list of phases has no other structure of this formula, so none was compared.", "Without a U, r²SCAN+rVV10 can turn an insulating oxide or halide with moments into a metal.", "r²SCAN+rVV10 can give a metal moments that are too large, or that the real one lacks, and can choose the wrong order."], "structure": {"cell": {"a": 7.624, "c": 18.218}, "sites": [["Ag", "3a", 0, 0, 0], ["Ag", "9e", 0.5, 0, 0], ["Cd", "3b", 0, 0, 0.5], ["Cl", "6c", 0, 0, 0.2623], ["Cl", "18f", 0.002, 0.4658, 0.2462]], "relaxed_in": "r²SCAN+rVV10", "before_relaxation": {"source": "a calculated one from the Alexandria database", "space_group": "P-1", "cell": {"a": 7.495, "b": 7.551, "c": 7.961, "alpha": 116.61, "beta": 117.92, "gamma": 90.44}, "sites": [["Ag", "1a", 0, 0, 0], ["Ag", "1d", 0.5, 0, 0], ["Ag", "1g", 0, 0.5, 0.5], ["Ag", "1h", 0.5, 0.5, 0.5], ["Cd", "1b", 0, 0, 0.5], ["Cl", "2i", 0.2252, 0.2132, 0.9492], ["Cl", "2i", 0.2382, 0.743, 0.4958], ["Cl", "2i", 0.247, 0.2643, 0.5059], ["Cl", "2i", 0.25, 0.7826, 0.004]]}}, "values": {"formation_energy_eV_per_atom": -0.771, "energy_above_hull_meV_per_atom": 50, "cohesive_energy_eV_per_atom": 2.66, "band_gap_eV": 0.0, "states_at_fermi_level_per_eV_per_atom": 0.59, "unenhanced_sommerfeld_coefficient_mJ_per_K2_per_mol_of_atoms": 1.4, "density_g_per_cm3": 4.5, "volume_Å3_per_atom": 23.51, "magnetic_order": "ferromagnetic", "kind_of_order_is_decided_in_this_method": true, "net_moment_μB_per_formula_unit": 2.0, "dimensions_of_bonding": 3, "is_polar": false, "nearest_neighbours_Å": {"Ag–Cl": 2.53, "Cd–Cl": 2.64}, "neighbours": {"Ag1": "6 Cl at 2.74 Å [AgCl₆ octahedron]", "Ag2": "6 Cl (2 at 2.53, 2 at 2.55 and 2 at 2.90 Å) [AgCl₆ octahedron, uneven bonds, angles 83 to 97°]", "Cd": "6 Cl at 2.64 Å [CdCl₆ octahedron]", "Cl1": "3 Ag at 2.55 Å", "Cl2": "3 Ag (1 at 2.53, 1 at 2.74 and 1 at 2.90 Å) and 1 Cd at 2.64 Å"}, "shortest_distances_of_other_pairs_Å": {"Ag–Cd": 3.75, "Ag–Ag": 3.81}, "lowest_mixture_of_other_formulas": [{"formula": "Ag3Cl5", "space_group": "C2/m", "share_of_atoms": 0.41, "formation_energy_eV_per_atom": -0.621, "structure_is_by_analogy": true}, {"formula": "Ag3Cl4", "space_group": "P-1", "share_of_atoms": 0.359, "formation_energy_eV_per_atom": -0.66, "structure_is_by_analogy": true}, {"formula": "CdCl2", "space_group": "R-3m", "share_of_atoms": 0.231, "formation_energy_eV_per_atom": -1.429, "structure_is_from": "the Materials Project"}], "energy_above_that_mixture_meV_per_atom": 50}, "notes_on_the_results": {"notes": ["DFT reaches this structure both by itself and after a learned potential has taken the relaxation's first steps. No distortion of lower symmetry was looked for, except any that an order of spins or orbitals brings, so the crystal may be unstable against one.", "The crystal's relaxation began in space group P-1 with 13 atoms in the primitive cell, and ended within 0.03 Å of the higher symmetry of space group R-3.", "Through its 6 Cl, Ag1 shares edges with 6 Ag, and corners with 6 Cd. Through its 6 Cl, Ag2 shares edges with 6 Ag and 2 Cd. Through its 6 Cl, Cd shares edges with 6 Ag, and corners with 6 Ag."], "on_the_method": {"known_error": "On compounds with a large volume per atom in our tests, it missed measured formation enthalpies by 0.06 eV per atom and volumes by 1.7% on average. Its competing phases and elements may have used any of our builds. Put on one zero, their energies agreed within 0.13 meV per atom in nine of ten, but about one magnetic run in fifty ended in another state."}}, "run_times": {"relaxation_and_ground_state": ["The learned potential PET-MAD, first guess at the structure, which DFT may not use (13 atoms): 11 s on 4 vCPUs (Intel Xeon).", "r²SCAN+rVV10 single point, 17 runs: from 6 s (13 atoms, 3×3×3 k-mesh, spin-polarised) to 35 s (26 atoms, 32 k-points, spin-polarised, light settings) on 16 vCPUs (Intel Xeon), summing to 4.2 min.", "r²SCAN+rVV10 relaxation, 10 runs: from 11 s (13 atoms, 48 k-points, spin-polarised, 2 steps) to 5.2 min (26 atoms, 75 k-points, spin-polarised, 12 steps) on 16 vCPUs (Intel Xeon), summing to 14 min.", "r²SCAN+rVV10 single point with band energies, 2 runs (13 atoms, 392 k-points, spin-polarised): 63 s (bands at 7 k-points) and 95 s (bands at 421 k-points) on 16 vCPUs (Intel Xeon).", "Together these used 5.6 vCPU-hours."]}}